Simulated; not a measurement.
{"formula": "Ba4SbPO", "space_group": "I4mm", "property": "Bader charges", "method": {"name": "r²SCAN+rVV10, with Bader's analysis of the density", "program": "our DFT code", "known_error": "In our tests on over 100 crystals, our DFT code's and VASP's mean charges of an element differed by 0.01 e in the median, and by about 0.3 e at most, in perchlorates, where our DFT code's match a calculation with all the electrons."}, "notes": ["Sites are numbered by element in the order of the structure's list, and are given only where an element's atoms differ by 0.05 e or more.", "A Bader charge is not an oxidation state: in a salt it's usually smaller, and in an alloy it also counts how the atoms share the space.", "Our own script averages the atoms' charges, and gives any maximum of the density on a bond between two like atoms of a non-metal or metalloid to those atoms.", "The values leave out spin–orbit coupling.", "The remaining notes are on the crystal's structure and ground state.", "Without spin–orbit coupling, a narrow gap in r²SCAN+rVV10 of a compound of Sb, Te, Hg or Tl can be too wide as well as too narrow.", "With spin–orbit coupling a gap in r²SCAN+rVV10 is usually too narrow, so it needn't be nearer the real one than the gap without."], "values": {"mean_charges_e": {"Ba": 1.33, "Sb": -1.92, "P": -1.94, "O": -1.46}, "charges_of_unlike_sites_e": {"Ba1": 1.37, "Ba2": 1.31, "Ba3": 1.32}, "mean_basin_volumes_Å3": {"Ba": 29.3, "Sb": 58.2, "P": 46.2, "O": 16.3}}, "structure": {"cell": {"a": 5.131, "c": 18.069}, "sites": [["Ba", "2a", 0, 0, 0], ["Ba", "2a", 0, 0, 0.3591], ["Ba", "4b", 0, 0.5, 0.1623], ["Sb", "2a", 0, 0, 0.8057], ["P", "2a", 0, 0, 0.536], ["O", "2a", 0, 0, 0.1414]], "relaxed_in": "r²SCAN+rVV10", "starting_structure": "a calculated one from the Alexandria database"}, "ground_state": {"method": "r²SCAN+rVV10", "program": "our DFT code", "energy_above_hull_meV_per_atom": 2, "magnetic_order": "none"}, "run_times": {"this_property": ["Our DFT code, r²SCAN+rVV10 single point with Bader charges (7 atoms, 200 k-points): 19 s on 4 vCPUs (AMD EPYC)."]}}